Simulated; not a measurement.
{"property": "XPS core-level shifts at a defect", "host": "zinc-blende InP", "formula": "InP", "space_group": "F-43m", "defect": "N on a site of P next to a vacancy of P", "symbol": "N_P–v_P(+1)", "charge": 1, "series": ["Core-level shifts of N in zinc-blende InP", "Core-level shifts of the host's atoms around a guest on a site of P next to a vacancy of P in zinc-blende InP"], "method": "Every value is calculated by DFT, and not measured, in the plane-wave PAW program VASP 6.6.1. The cell has 216 sites, on a lattice from r²SCAN in our DFT code, with one mean-value k-point, a cutoff of 410 eV and the PAW files In, N and P_GW. The In that gets a hole has In_d instead, whose d shell is in the valence, both with the hole and without, but not in the relaxation or the table of atoms. The start is the lowest state of this charge in an earlier search of many sites, shapes and spins, in r²SCAN and HSE06. Its relaxation is in the meta-GGA r²SCAN, as a closed shell. That state's bonds, charges and core levels are used to choose at most three atoms, within 5.5 Å of the defect. On that structure, r²SCAN, the screened hybrid HSE06 and the GGA PBEsol give each one's binding energy as the difference of two total energies (ΔSCF), without and with a whole core hole. Its electron leaves the cell, the valence electrons relax, and the atoms and the other core electrons are held. The hole has no spin, and there is no spin–orbit coupling. Such an energy holds a constant of the PAW file, so only its shift is given, from a reference in the same supercell. Our own code aligns each cell with the perfect one by its far atoms' core levels, and takes out the potential of a charged defect's images, as Kumagai and Oba's point charges (Phys. Rev. B 89, 195205) in the crystal's calculated static permittivity. Bader charges are from critic2, with the smooth valence density summed in the whole density's basins, so they can differ from all-electron ones. The warm-ups start from neutral atoms' density, which in a charged cell draws a harmless warning from VASP's mixer (BRMIX).", "definitions": "A positive shift is to a higher binding energy. It's that between two peaks of one sample, with one Fermi level, in the limit of few defects. A defect that moves the Fermi level also moves all the peaks together, which isn't counted. A charged defect's own potential is counted, with no screening by free carriers or by a nearby defect of the other sign. The initial-state part is from the Kohn–Sham core level in the ground state, and the screening part is the rest, which is negative where the electrons screen the hole better than at the reference. The final state is the one that an SCF with a closed shell reached, and there are no satellites, widths or intensities. Few atoms lie beside a dilute defect, so a shift doesn't show that its peak could be seen. A small v is a vacancy.", "lab_check": "This method missed its lab check, whose mark was a mean miss of 25%. On 36 shifts of a host's atom with one or two known bonds changed, r²SCAN's mean miss was 0.63 eV, or 56% of the measured shifts' mean size (59% in HSE06 and 52% in PBEsol). Of the 34 that were measured at 0.3 eV or more, it gave 33 the right sign and 1 almost no shift, but it gave the smaller shift of Si–H in silicon the wrong sign. All are lines of O, C, Si, Ge or As, so no metal's line was checked, and none was measured at a lone defect in a bulk crystal. They are of the same bond at a surface, at an interface or in a film, where its strain, screening and charge differ. Our shift was too large in 13 of the 14 where our defect was charged (mostly O–H), and too small in 15 of the 22 where it was neutral. On 6 shifts between two forms of a guest, mostly in heavily doped or implanted samples, r²SCAN's mean miss was 2.55 eV (89%), with every sign right. Most of that miss is from two shifts in SiO₂ between forms of opposite charge, which it made about 2.5 times too large.", "known_error": "In our tests in r²SCAN, a cell about twice as large moved 35 shifts at 16 charged defects by a mean 0.02 eV (1.5% of their mean size) and at most 0.08, and 12 shifts at 6 neutral ones by a mean 0.04 eV (6%) and at most 0.15, at a deep defect in silicon. A cutoff of 600 eV with harder PAW files for the light elements moved 20 shifts by a mean 0.01 eV (0.7%). Like atoms' core levels in the perfect cells differ by up to 0.04 eV, and mostly by under 0.01, so a shift of under 0.1 eV means little. Searching 61 defects again, with three times the random moves, found a lower state at 7 of their 183 stable charges (4%).", "notes": ["With one k-point, atoms that should be alike beside a deep defect in silicon can differ in their places and shifts, and the most shifted of them is the one given. This host's narrow gap probably gives it the same error.", "In our tests on a few gas molecules, the frozen core of this PAW file for P made P 2p shifts about 8% larger than all-electron ΔSCF's in PySCF."], "lines": [{"line": "N 1s", "atom": "N1", "which": "the defect's own N", "neighbours_in_r²SCAN": "4 In at 2.18 to 2.28 Å", "Bader_charge_in_r²SCAN_e": -1.26, "against": "the line of N_P(0) in the same crystal", "shift_eV": {"r²SCAN": 0.36, "HSE06": 0.38, "PBEsol": 0.33}, "agreement_between_methods": "The three methods agree on the sign. They span 0.05 eV, or 14% of their mean size.", "parts_in_r²SCAN_eV": {"initial_state": 0.38, "screening": -0.02}, "alignment_and_images_included_in_r²SCAN_eV": 0.13, "reference_sites_in_r²SCAN": [{"neighbours": "4 In at 2.25 Å", "Bader_charge_e": -1.27}]}, {"line": "In 3d", "atom": "In4", "which": "the In whose bonds the defect changes most, or one of several such, which is on or near a site of its own, 2.2 Å from the nearest part of the defect", "neighbours_in_r²SCAN": "1 N at 2.18 Å and 2 P at 2.53 to 2.54 Å", "Bader_charge_in_r²SCAN_e": 0.92, "against": "the line of In in the perfect crystal", "note": "With the hole the lowest empty level lies only 0.20 eV in PBEsol above the highest filled one, at this k-point. So some charge may have fallen towards that hole, or another final state may lie close by, and this shift is less sure.", "shift_eV": {"r²SCAN": 0.89, "HSE06": 0.98, "PBEsol": 0.79}, "agreement_between_methods": "The three methods agree on the sign. They span 0.19 eV, or 21% of their mean size.", "parts_in_r²SCAN_eV": {"initial_state": 0.87, "screening": 0.02}, "alignment_and_images_included_in_r²SCAN_eV": 0.1, "reference_sites_in_r²SCAN": [{"neighbours": "4 P at 2.56 Å", "Bader_charge_e": 0.82}]}, {"line": "P 2p", "atom": "P17", "which": "of the P at and around the defect, the one with the largest initial-state shift, which is on or near a site of its own, 4.1 Å from the nearest part of the defect", "neighbours_in_r²SCAN": "4 In at 2.54 to 2.60 Å", "Bader_charge_in_r²SCAN_e": -0.82, "against": "the line of P in the perfect crystal", "shift_eV": {"r²SCAN": 0.4, "HSE06": 0.42, "PBEsol": 0.36}, "agreement_between_methods": "The three methods agree on the sign. They span 0.06 eV, or 15% of their mean size.", "parts_in_r²SCAN_eV": {"initial_state": 0.45, "screening": -0.05}, "alignment_and_images_included_in_r²SCAN_eV": 0.1, "reference_sites_in_r²SCAN": [{"neighbours": "4 In at 2.56 Å", "Bader_charge_e": -0.82}]}], "structure_in_r²SCAN": {"shape": "One N lies on a 4-fold site of P, with 4 In at 2.18 to 2.28 Å. A 4-fold site of P is empty, 4.27 Å from the N. Of the host's other atoms, these have drawn together: In–In from 4.18 to 3.20 Å.", "largest_force_eV_per_Å": 0.03, "triplet_above_the_closed_shell_at_this_structure_and_k_point_eV": 1.28, "references": {"N_P(0)": "One N lies on a 4-fold site of P, with 4 In at 2.25 Å."}, "primitive_cell_Å": ["2.9534 -2.9534 0.0000", "-2.9534 0.0000 -2.9533", "2.9534 2.9534 0.0000"], "supercell_matrix": [[-3, -6, -3], [-3, 0, 3], [-3, 0, -3]], "nearest_image_Å": 17.7}, "run_times": ["r²SCAN relaxation in VASP, with core levels and a triplet's single point, 2 runs (215 to 216 atoms): 1,915 to 1,974 s each on 16 vCPUs (AMD EPYC).", "r²SCAN relaxation of the perfect cell in VASP, with core levels (216 atoms): 463 s on 16 vCPUs (Intel Xeon).", "r²SCAN single point in VASP, and its Bader charges in critic2, 3 runs (215 to 216 atoms): 436 to 864 s each on 16 vCPUs (AMD EPYC, Intel Xeon).", "r²SCAN single points without a core hole and with each, in VASP, from a semilocal warm-up, 5 runs (215 to 216 atoms): 1,473 to 2,334 s each on 16 vCPUs (AMD EPYC, Intel Xeon).", "HSE06 single point without a core hole, in VASP, from a semilocal warm-up, 5 runs (215 to 216 atoms): 1,694 to 3,991 s each on 16 vCPUs (AMD EPYC, Intel Xeon).", "HSE06 single point with a core hole, in VASP, from a semilocal warm-up, 6 runs (215 to 216 atoms): 1,981 to 2,975 s each on 16 vCPUs (AMD EPYC, Intel Xeon).", "PBEsol single points without a core hole and with each, in VASP, from a semilocal warm-up, 5 runs (215 to 216 atoms): 555 to 1,589 s each on 16 vCPUs (AMD EPYC).", "PBEsol single point without a core hole, in VASP, from a semilocal warm-up (216 atoms): 196 s on 16 vCPUs (Intel Xeon)."]}